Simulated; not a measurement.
{"formula": "RbKMnS3", "space_group": "P-1", "property": "effective masses", "method": {"name": "r²SCAN+rVV10 without spin–orbit coupling or phonons, as the bare bands' conductivity masses, averaged over each edge's carriers at 300 K", "program": "The DFT code and BoltzTraP2 26.3.1"}, "notes": ["A carrier's mass is the harmonic mean over directions.", "The distance to the next band is the least at one k-point, among the states within 0.1 eV of the edge.", "The moments are held in their order, which a real crystal may have lost at 300 K. Another order, even of nearly the same energy, can halve or double a heavy mass.", "Values are capped at 50 mₑ. A heavier mass is only rough, and the interpolation's noise can make it far too light.", "The remaining notes are on the crystal's structure and ground state.", "The crystal's structure is within 0.1 Å of space group C2/m.", "Without a U, the gap in r²SCAN+rVV10 of a compound with moments on an open d shell can be several times too narrow.", "r²SCAN+rVV10 can choose the wrong magnetic order, or give one to a crystal that really has none."], "caution": "Some of these results are doubtful; see the notes after them.", "values": {"electron_mass_mₑ": 3.1, "electron_masses_by_direction_mₑ": {"at 6° from the normal to the ab plane": 1.8, "at 13° from a": 3.8, "at 14° from the normal to the ac plane": 7.0}, "electron_density_of_states_mass_mₑ": 2.8, "effective_density_of_conduction_states_at_300_K_per_cm3": 1.2e+20, "distance_to_the_next_conduction_band_of_its_spin_eV": 0.07, "hole_mass_mₑ": 8.6, "hole_masses_by_direction_mₑ": {"along c": 3.7, "at 2° from [1−10]": 14, "at 20° from [11−1]": "over 50"}, "hole_density_of_states_mass_mₑ": 7.9, "effective_density_of_valence_states_at_300_K_per_cm3": 5.6e+20, "distance_to_the_next_valence_band_of_its_spin_eV": 0.0}, "structure": {"cell": {"a": 6.641, "b": 7.128, "c": 8.658, "alpha": 70.99, "beta": 67.54, "gamma": 62.39}, "sites": [["Rb", "2i", 0.1905, 0.4376, 0.1794], ["K", "2i", 0.4133, 0.8071, 0.3648], ["Mn", "2i", 0.1131, 0.949, 0.8254], ["S", "2i", 0.1235, 0.1655, 0.5896], ["S", "2i", 0.2437, 0.0012, -0.0002], ["S", "2i", 0.3042, 0.6376, 0.7571]], "relaxed_in": "r²SCAN+rVV10", "starting_structure": "a calculated one from the Open Quantum Materials Database"}, "ground_state": {"method": "r²SCAN+rVV10", "program": "dft", "energy_above_hull_meV_per_atom": 75, "magnetic_order": "antiferromagnetic"}, "notes_on_the_results": {"notes": ["Holes: 3.66 mₑ along c, 13.8 at 2° from [1−10] and 450 at 20° from [11−1], with a harmonic mean of 8.63. Their density-of-states mass, with all bands and valleys, is 7.94 mₑ. At the edge's own wavevector, the next band of its spin lies 0.06 eV lower. Among the states within 0.1 eV of the edge, that vertical distance falls to zero.", "The gap of these bands, 0.36 eV, is well under HSE06's, 1.16, but HSE06 can overstate the gaps of such compounds, so either may be the nearer.", "The real crystal may be a metal, without these band edges.", "The magnetic cell is twice as large as the crystal's primitive cell. That folds the bands, so the next band can be the same one, brought from another wavevector."], "on_the_method": {"known_error": "We have no test on magnets or on bands as narrow as its electrons' and holes', whose masses depend strongly on the functional, and whose real carriers often hop as small polarons."}}, "run_times": {"this_property": ["r²SCAN+rVV10 single point with band energies, 4 runs (24 atoms, 72 k-points, spin-polarised): from 75 s (bands at 50 k-points) to 3.2 min (bands at 292 k-points) on 16 vCPUs, summing to 9.1 min.", "BoltzTraP2, band interpolation and Boltzmann transport (24 atoms, 14 bands, 302 irreducible k-points): 4 s on 4 vCPUs (Intel Xeon).", "Together these used 2.4 vCPU-hours."]}}